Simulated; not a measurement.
{"formula": "C5H9LuN2O8", "space_group": "C222_1", "property": "dielectric response", "method": {"name": "r²SCAN perturbation theory for the field, and r²SCAN+rVV10 finite displacements for the vibrations, at 0 K", "program": "dft"}, "notes": ["Harmonic stretches of bonds to H lie several per cent above the real ones.", "Any group that turns in the real crystal, and would add to the static permittivity, is held here in one orientation.", "The indices and the reflectance, at normal incidence, hold well below the gap and above the vibrations, and the polarisability is by Clausius and Mossotti's relation. A single permittivity is a mean over directions, and the single index and the reflectance follow from the mean electronic permittivity. The principal indices are listed lowest first, and the birefringence is their spread.", "Tensors have x along a and y in the plane of a and b, and a Born tensor is that of the atom at its site's listed position, with a row for each direction of the field. An element's sites are numbered in the structure's order.", "The listed frequencies are harmonic, at Γ and transverse, with each degenerate set given once. Stability away from Γ wasn't calculated.", "The static permittivity is for a cell that keeps its shape, so it leaves out any part from a piezoelectric strain.", "The remaining notes are on the crystal's structure and ground state.", "The gap in r²SCAN+rVV10 is typically 20 to 30% too narrow, by our tests."], "caution": "Some of these results are doubtful; see the notes after them.", "structure": {"cell": {"a": 6.561, "b": 18.155, "c": 8.287}, "sites": [["N", "8c", 0.1417, 0.0603, 0.1662], ["H", "4a", 0.747, 0, 0], ["H", "4b", 0, 0.1537, 0.25], ["H", "4b", 0, 0.8111, 0.25], ["H", "8c", 0.1605, 0.0046, 0.1724], ["H", "8c", 0.2093, 0.2088, 0.4417], ["H", "8c", 0.2396, 0.0915, 0.0994], ["Lu", "4b", 0, 0.3567, 0.25], ["C", "4a", 0.5788, 0, 0], ["C", "4b", 0, 0.0937, 0.25], ["C", "4b", 0, 0.8717, 0.25], ["C", "8c", 0.2343, 0.2554, 0.5251], ["O", "8c", 0.013, 0.4491, 0.4284], ["O", "8c", 0.1669, 0.096, 0.7275], ["O", "8c", 0.173, 0.3178, 0.4816], ["O", "8c", 0.177, 0.257, 0.1565]], "relaxed_in": "r²SCAN+rVV10", "starting_structure": "a measured one from the Crystallography Open Database"}, "values": {"static_permittivity": 6.01, "electronic_permittivity": 2.53, "ionic_permittivity": 3.48, "refractive_index": 1.59, "principal_refractive_indices": [1.554, 1.588, 1.625], "birefringence": 0.071, "reflectance_below_the_gap": 0.052, "electronic_polarisability_Å3_per_formula_unit": 19.9, "static_permittivity_tensor": [[6.69, 0, 0], [0, 5.78, 0], [0, 0, 5.55]], "electronic_permittivity_tensor": [[2.52, 0, 0], [0, 2.64, 0], [0, 0, 2.42]], "born_charges_e": [{"site": "N", "mean": -0.98, "tensor": [[-1.13, 0.38, 0.48], [-0.04, -0.83, 0.08], [0.5, -0.28, -0.98]]}, {"site": "H1", "mean": -0.02, "tensor": [[-0.28, 0, 0], [0, 0.06, 0.03], [0, 0.04, 0.14]]}, {"site": "H2", "mean": 0.23, "tensor": [[0.18, 0, -0.03], [0, 0.29, 0], [-0.02, 0, 0.22]]}, {"site": "H3", "mean": -0.01, "tensor": [[0.09, 0, 0.02], [0, -0.25, 0], [0.04, 0, 0.14]]}, {"site": "H4", "mean": 0.5, "tensor": [[0.33, -0.1, 0.06], [-0.05, 0.8, -0.11], [0.06, 0.02, 0.37]]}, {"site": "H5", "mean": -0.02, "tensor": [[0.11, -0.04, -0.07], [0, -0.16, -0.13], [-0.05, -0.16, 0]]}, {"site": "H6", "mean": 0.55, "tensor": [[0.52, 0.19, -0.19], [0.15, 0.59, -0.19], [-0.19, -0.23, 0.52]]}, {"site": "Lu", "mean": 4.17, "tensor": [[4.21, 0, 0.24], [0, 4.35, 0], [0.11, 0, 3.95]]}, {"site": "C1", "mean": 1.78, "tensor": [[1.51, 0, 0], [0, 2.58, -1.46], [0, -1.56, 1.24]]}, {"site": "C2", "mean": 0.97, "tensor": [[1.45, 0, -0.93], [0, 0.47, 0], [-1.04, 0, 1.0]]}, {"site": "C3", "mean": 1.55, "tensor": [[3.11, 0, 0.51], [0, 1.22, 0], [0.25, 0, 0.31]]}, {"site": "C4", "mean": 1.59, "tensor": [[0.89, -0.61, 1.0], [-0.68, 1.95, -0.85], [0.98, -0.8, 1.95]]}, {"site": "O1", "mean": -1.61, "tensor": [[-1.12, 0.2, 0.08], [0.68, -2.26, -1.09], [0.42, -1.14, -1.44]]}, {"site": "O2", "mean": -1.46, "tensor": [[-2.52, 0.53, 0.31], [0.04, -1.19, 0.02], [0.13, -0.08, -0.66]]}, {"site": "O3", "mean": -1.45, "tensor": [[-1.02, 0.55, -0.53], [0.42, -1.99, 0.41], [-0.57, 0.82, -1.33]]}, {"site": "O4", "mean": -1.46, "tensor": [[-1.19, 0.3, 0.78], [0.48, -1.26, -0.87], [0.75, -0.41, -1.94]]}], "infrared_active_frequencies_cm-1": [49, 50, 55, 79, 82, 85, 87, 96, 99, 105, 109, 110, 117, 124, 126, 132, 133, 139, 160, 160, 161, 168, 168, 178, 179, 182, 190, 193, 198, 205, 210, 215, 220, 236, 241, 242, 243, 249, 267, 268, 277, 281, 284, 293, 293, 299, 304, 314, 318, 346, 524, 733, 743, 791, 794, 801, 804, 812, 813, 830, 870, 875, 1058, 1060, 1062, 1063, 1064, 1078, 1079, 1085, 1085, 1140, 1150, 1153, 1354, 1355, 1358, 1359, 1379, 1386, 1388, 1390, 1393, 1396, 1400, 1400, 1403, 1417, 1421, 1533, 1549, 1595, 1597, 1601, 1613, 1625, 1627, 1631, 1709, 1719, 1740, 2957, 2957, 2961, 2972, 3002, 3138, 3315, 3318, 3365, 3448, 3449, 3456], "permittivity_that_each_adds": [0.07, 0.02, 0.0, 0.04, 0.23, 0.03, 0.08, 0.05, 0.0, 0.04, 0.07, 0.0, 0.08, 0.0, 0.0, 0.03, 0.0, 0.03, 0.36, 0.25, 0.01, 0.02, 0.26, 0.55, 0.01, 0.08, 0.11, 0.07, 0.03, 0.0, 0.0, 0.16, 0.05, 0.0, 0.01, 0.01, 0.0, 0.0, 0.01, 0.0, 0.01, 0.05, 0.0, 0.05, 0.05, 0.11, 0.05, 0.0, 0.0, 0.0, 0.02, 0.05, 0.0, 0.03, 0.0, 0.0, 0.01, 0.0, 0.01, 0.0, 0.0, 0.0, 0.0, 0.0, 0.0, 0.0, 0.0, 0.0, 0.0, 0.0, 0.0, 0.01, 0.0, 0.0, 0.0, 0.0, 0.0, 0.01, 0.0, 0.01, 0.0, 0.0, 0.0, 0.0, 0.01, 0.0, 0.01, 0.0, 0.01, 0.0, 0.01, 0.0, 0.0, 0.04, 0.0, 0.04, 0.03, 0.02, 0.0, 0.01, 0.01, 0.0, 0.0, 0.0, 0.0, 0.0, 0.0, 0.0, 0.0, 0.0, 0.0, 0.0, 0.01], "other_optical_frequencies_cm-1": [72, 86, 100, 120, 146, 151, 172, 191, 217, 223, 245, 265, 285, 522, 774, 798, 804, 812, 842, 1060, 1142, 1381, 1390, 1397, 1414, 1430, 1602, 1637, 2956, 2972, 3003, 3138, 3364, 3453], "highest_polar_longitudinal_frequency_cm-1": 3476}, "ground_state": {"method": "r²SCAN+rVV10", "program": "dft", "energy_above_hull_meV_per_atom": 121, "magnetic_order": "none"}, "notes_on_the_results": {"notes": ["Of the 3.48 that the ions add to the mean permittivity, 0.55 comes from the vibration at 178 cm⁻¹ (kinetic energy 50% O, 20% C and 19% N) and 0.36 from that at 160 cm⁻¹ (53% O, 19% Lu, 13% C and 10% H). The lowest vibration that adds 0.1 or more is at 82 cm⁻¹ (34% C, 33% N and 23% H), and adds 0.23. The polar vibrations' mean frequency, weighted by what each adds and taken over inverse squares, is 151 cm⁻¹. That leaves out those under 79 cm⁻¹, which together add only 0.10.", "The lowest optical vibration's kinetic energy is 54% O, 21% N, 11% C and 11% H, and the highest one's 90% H and 10% N.", "The lowest vibration at Γ, at 49 cm⁻¹, is too near zero to tell whether the crystal would distort."], "on_the_method": {"known_error": "In our tests against measurements, in r²SCAN, electronic permittivities of main-group and closed-shell compounds were typically 4% too high (65 crystals), and static ones under 20 were 4% off (85, mostly measured at room temperature), but no tested crystal was molecular or hydrogen-bonded."}}, "run_times": {"this_property": ["r²SCAN+rVV10 finite-difference Γ-point phonons with their ground state (50 atoms, 24 k-points): 12 min on 16 vCPUs (Intel Xeon).", "r²SCAN DFPT permittivity and Born charges with their ground state (50 atoms, 24 k-points, further k-points of its own for the field's response): 34 s on 16 vCPUs (Intel Xeon).", "Together these used 3.3 vCPU-hours."]}}